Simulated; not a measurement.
{"formula": "CdSO4", "space_group": "Cmcm", "property": "surface energy and band edges", "of": {"face": "(1 1 2)", "termination": "O, with O at 0.45 Å and O at 0.63 Å beneath it as cut"}, "method": {"name": "r²SCAN on a slab, with HSE06 for the band edges that are marked so", "program": "dft", "known_error": "In our tests on ten faces, ionisation energies were on average 0.4 eV off in HSE06 and 0.8 in r²SCAN, and up to 1.1 and 1.7 too low (MgO), and seven faces' affinities 0.3 and 0.4 eV off on average, and up to 0.9 and 1.2; the surface energy is untested."}, "notes": ["The band edges are the crystal's own, and leave out the face's states in the gap.", "The cut breaks 7.1 Cd–O (2.33 Å) and 3.6 S–O (1.46 Å) bonds per nm², for the two new faces together.", "The slab is bare and stoichiometric. A learned potential (PET-OMat) chose its cut and starting positions, from which r²SCAN relaxed it, with its middle held. A reconstruction may have been missed.", "The remaining notes are on the crystal's structure and ground state.", "The gap in r²SCAN is typically 20 to 30% too narrow, by our tests."], "caution": "Some of these results are doubtful; see the notes after them.", "structure": {"cell": {"a": 5.346, "b": 8.223, "c": 7.178}, "sites": [["Cd", "4a", 0, 0, 0], ["S", "4c", 0, 0.36, 0.25], ["O", "8f", 0, 0.2644, 0.0783], ["O", "8g", 0.2274, 0.4673, 0.25]], "relaxed_in": "r²SCAN", "starting_structure": "a calculated one from the Materials Project", "slab": {"atoms": 72, "thickness_A": 16.8, "surface_cell": {"a": 4.9, "b": 11.52, "gamma": 94.6}}}, "values": {"surface_energy_J_per_m2": 0.44, "ionisation_energy_eV": 8.19, "electron_affinity_eV": 4.39, "ionisation_energy_hse06_eV": 9.06, "electron_affinity_hse06_eV": 4.02, "gap_at_face_eV": 3.66, "filled_surface_states_above_valence_top_eV": 0.14, "tensile_surface_stress_averaged_over_directions_N_per_m": 0.4, "outer_atoms_move_out_from_slab_middle_A": {"O": -0.34}}, "ground_state": {"method": "r²SCAN", "program": "dft", "energy_above_hull_meV_per_atom": 0, "magnetic_order": "none"}, "notes_on_the_results": {"notes": ["Relaxing forms new S–O bonds of 1.48 Å in place of severed ones.", "It moves O atoms by up to 2.0 Å, so the values are of a face that has rearranged, and may no longer end as it was cut.", "Another cut of this face gives 0.51 J/m²."]}, "run_times": {"this_property": ["The learned potential PET-OMat, first guess at the structure, which DFT may not use (12 atoms): 11 s on 4 vCPUs (AMD EPYC).", "The learned potential PET-OMat, screening and relaxations of candidate slabs, 3 runs (at most 128 atoms): from 1.9 min (1 face) to 14 min (13 faces) on 16 vCPUs (AMD EPYC), summing to 18 min.", "r²SCAN relaxation in a fixed cell, 10 runs (cell with vacuum): from 13 s (36 atoms, 9 k-points, 7 steps) to 66 s (60 atoms, 12 k-points, 9 steps) on 16 vCPUs (AMD EPYC), summing to 5.7 min.", "r²SCAN single point, 11 runs (cell with vacuum): from 11 s (36 atoms, 15 k-points) to 26 s (72 atoms, 10 k-points) on 16 vCPUs (AMD EPYC), summing to 3.3 min.", "r²SCAN single point, 7 runs: from 9 s (12 atoms, 72 k-points) to 28 s (36 atoms, 12 k-points, cell with vacuum) on 4 vCPUs (AMD EPYC), summing to 2.2 min.", "r²SCAN single point with band energies, 5 runs (bands at 22 k-points, cell with vacuum): from 33 s (60 atoms, 12 k-points) to 56 s (72 atoms, 10 k-points) on 16 vCPUs (AMD EPYC), summing to 3.7 min.", "r²SCAN single point with band energies, 2 runs (12 atoms, bands at 1 k-point): 6 s (45 k-points) and 7 s (63 k-points) on 4 vCPUs (AMD EPYC).", "HSE06 single point with band energies (12 atoms, 45 k-points, bands at 2 k-points): 14 s on 16 vCPUs (AMD EPYC).", "HSE06 single point, 5 runs (6 k-points, cell with vacuum): from 25 s (36 atoms) to 89 s (48 atoms) on 16 vCPUs (AMD EPYC), summing to 4.8 min.", "Together these used 9.6 vCPU-hours.", "These runs were for 5 cuts of its faces together."]}}